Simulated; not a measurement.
{"formula": "Rb2Hg2IrO6", "space_group": "P-1", "property": "refractive index and optical absorption", "method": {"name": "r²SCAN by independent particles, moved to HSE06's gap, without excitons, local fields, phonons or spin–orbit coupling", "program": "dft", "known_error": "We have no test on magnets, and in our tests on 54 other crystals with direct gaps over 1.2 eV, it missed the refractive index measured below the gap by 3% on average."}, "notes": ["Spin–orbit coupling, which is left out, may change the gap and this spectrum.", "The onsets share the error of HSE06's gap. In our one test on a magnet of a 4d or 5d metal HSE06's gap was about 2 eV wider than the measured one, and in 44 magnetic insulators of 3d metals it missed by 0.7 eV on average.", "The remaining notes are on the crystal's structure and ground state.", "The magnetic orders were compared without spin–orbit coupling, which is strong on Ir, and can change which is lowest.", "r²SCAN can choose the wrong magnetic order, or give one to a crystal that really has none."], "caution": "Some of these results are doubtful; see the notes after them.", "structure": {"cell": {"a": 5.746, "b": 6.12, "c": 6.736, "alpha": 103.02, "beta": 101.38, "gamma": 114.97}, "sites": [["Rb", "2i", 0.1546, 0.7962, 0.4842], ["Hg", "2i", 0.3667, 0.7033, 0.0013], ["Ir", "1a", 0, 0, 0], ["O", "2i", 0.0069, 0.6839, 0.853], ["O", "2i", 0.2357, 0.1978, 0.8531], ["O", "2i", 0.3068, 0.0962, 0.2304]], "relaxed_in": "r²SCAN", "starting_structure": "a calculated one from the Alexandria database"}, "values": {"refractive_index_at_long_wavelengths": 2.31, "electronic_permittivity": 5.4, "refractive_index_at_589_nm": 2.95, "refractive_index_at_589_nm_by_polarisation": {"at 25° from c": 2.29, "at 26° from b": 2.7, "at 9° from a": 3.83}, "birefringence_at_long_wavelengths": 0.61, "birefringence_at_589_nm": 1.542, "abbe_number": null, "onset_of_direct_absorption_at_1_per_μm_eV": 1.97, "onset_above_band_gap_eV": 0.05, "onset_of_direct_absorption_at_10_per_μm_eV": 2.11, "direct_absorption_at_589_nm_per_μm": 9.5, "efficiency_of_an_ideal_solar_cell_0.5_μm_thick_by_direct_absorption_percent": 20.5}, "ground_state": {"method": "r²SCAN", "program": "dft", "energy_above_hull_meV_per_atom": 37, "magnetic_order": "antiferromagnetic"}, "notes_on_the_results": {"notes": ["Every transition is moved up by 1.12 eV, which makes the least direct gap 1.95 eV, as in HSE06. The band gap in HSE06 is 1.93 eV, and without phonons nothing is absorbed between the two.", "The transition across r²SCAN's least direct gap is forbidden or nearly so: its Kane energy 2|p|²/m is under 0.01 eV. No transition at that point up to 3.0 eV higher has a mean Kane energy of 1 eV.", "Some polarisation reaches 1 per μm at 1.95 eV, and at 2.49 eV all of them do, a spread of 0.54 eV. The first polarisation lies at 29° from b and the last at 13° from c, 85° apart. In between, the strongest absorption falls back to 0.02 per μm, at 2.38 eV.", "Up to 9 eV, the mean ε₂, smoothed by 0.1 eV, has 6 peaks, of which the lowest in energy and the most prominent are 2.5 at 2.2 eV, 5.4 at 2.7 eV, 8.7 at 3.4 eV and 4.4 at 7.5 eV.", "Light of 589 nm lies above the direct gap, so the index there is the real part of a complex one, which we haven't tested and which can change fast with the wavelength. The mean index rises by 0.6384 from 656 to 486 nm, for an Abbe number of 3.0, which doesn't count, since the crystal absorbs at or near those wavelengths.", "The mean indices, the absorption, its onsets and the efficiency are from n and k averaged over the three principal polarisations, whose permittivities are the eigenvalues of the complex tensor. The electronic permittivity is the mean of those eigenvalues in the static limit, and so needn't be the mean index squared. At 589 nm the three polarisations have indices of 2.32, 2.77 and 3.78, and coefficients 4πk/λ of 1.7, 6.6 and 20 per μm. The principal polarisations aren't all linear here, so their indices differ from those of linear ones, which give the birefringence. The onsets that are given for single polarisations are for linear ones, which needn't be these. Where the polarisations differ much, a real film or powder can be far from their mean, depending on its grains' size and orientation.", "Sunlight (AM1.5G) offers 16.3 mA/cm² above the band gap of 1.93 eV, of which a film 500 nm thick on a mirror, with no reflection at its front, absorbs 13.7. With only the radiative loss of a perfect absorber with that gap, a film's efficiency would be 20.5%. That is as uncertain as the absorption near the edge.", "The shift exceeds the gap that it corrects, so the strength of the absorption near the edge is uncertain. Where that absorption is strong, the index is uncertain too, even at long wavelengths. In a magnet one shift for all transitions is crude, and those within an ion's own shell, which colour many such crystals, are missing. If p, d or f levels of Hg and Ir form a band edge, spin–orbit coupling mixes them, which can brighten a weak or forbidden transition, though not one that parity forbids, and can shrink the spread between polarisations.", "The remaining notes are on the crystal's structure and ground state.", "The crystal's relaxation began in space group C2/m with 11 atoms in the primitive cell, and didn't keep that symmetry.", "Against the structure on which the magnetic orders were first compared, the lowest one's relaxation strains the crystal by up to 6.5% and shifts atoms by up to 0.47 Å.", "Without a U, the gap in r²SCAN of a compound with moments on an open d shell can be several times too narrow."]}, "run_times": {"this_property": ["HSE06 single point with band energies (22 atoms, 18 k-points, bands at 8 k-points, spin-polarised): 74 s on 16 vCPUs (Intel Xeon).", "r²SCAN single point with independent-particle optics (22 atoms, 108 k-points, 200 bands, k·p interpolation between the k-points, spin-polarised): 82 s on 16 vCPUs (AMD EPYC).", "r²SCAN single point with independent-particle optics (22 atoms, 108 k-points, 1 k-point for the optics, 40 empty bands, spin-polarised): 1.8 min on 16 vCPUs (Intel Xeon).", "Together these used 70 vCPU-minutes."]}}